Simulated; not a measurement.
{"formula": "Sr4Ca3Pd2", "space_group": "C2/m", "property": "electric field gradients and quadrupole couplings", "method": {"name": "r²SCAN", "program": "our DFT code", "known_error": "These runs use our DFT code's usual PAW data, as the ground state did."}, "notes": ["The gradients are for atoms at rest. Vzz is the tensor's principal value of largest size. A coupling is the size of eQVzz/h, for the isotope's tabulated quadrupole moment Q (Stone, IAEA, INDC(NDS)-0833, 2021). A site's number counts its element's sites in the structure's order.", "The gradients are those of the magnetic state, whose order, uneven filling of the orbitals or slight distortion can give a site a gradient or an asymmetry that the structure's symmetry forbids. Where it makes a site's atoms differ, the largest is given. An NQR line leaves out the hyperfine field of that order, which would split it."], "caution": "Some of these results are doubtful; see the notes after them.", "values": {"sites": {"Sr1": {"Vzz_1e21_V_per_m2": 2.38, "asymmetry": 0.34, "isotope": "87Sr", "quadrupole_coupling_size_MHz": 17.6, "highest_NQR_line_MHz": 2.9}, "Sr2": {"Vzz_1e21_V_per_m2": 1.48, "asymmetry": 0.03, "isotope": "87Sr", "quadrupole_coupling_size_MHz": 10.9, "highest_NQR_line_MHz": 1.82}, "Ca1": {"Vzz_1e21_V_per_m2": 2.29, "asymmetry": 0.25, "Vzz_axis": "at 87° to its shortest bond (to Pd)", "isotope": "43Ca", "quadrupole_coupling_size_MHz": 2.26, "highest_NQR_line_MHz": 0.48}, "Ca2": {"Vzz_1e21_V_per_m2": 1.96, "asymmetry": 0.35, "Vzz_axis": "at 90° to its shortest bond (to Pd)", "isotope": "43Ca", "quadrupole_coupling_size_MHz": 1.93, "highest_NQR_line_MHz": 0.409}, "Pd": {"Vzz_1e21_V_per_m2": 4.25, "asymmetry": 0.56, "isotope": "105Pd", "quadrupole_coupling_size_MHz": 67.8, "highest_NQR_line_MHz": 19.3}}}, "structure": {"cell": {"a": 18.358, "b": 4.174, "c": 9.934, "beta": 114.82}, "sites": [["Sr", "4i", 0.2275, 0, 0.1414], ["Sr", "4i", 0.3712, 0, 0.6142], ["Ca", "2a", 0, 0, 0], ["Ca", "4i", 0.074, 0, 0.7097], ["Pd", "4i", 0.3926, 0, 0.0664]], "relaxed_in": "r²SCAN", "starting_structure": "a calculated one from the Alexandria database"}, "ground_state": {"method": "r²SCAN", "program": "our DFT code", "energy_above_hull_meV_per_atom": 41, "magnetic_order": "antiferromagnetic"}, "notes_on_the_results": {"notes": ["The gradient at Pd is what is left of large parts that cancel. In our repeats of gradients over 0.3 × 10²¹ V/m² that passed our other checks, our DFT code's and VASP's sizes differed by over a quarter at 3 of 36 sites of Pd.", "At Sr1, Sr2 and Pd, a coarser mesh of k-points may change the gradient by up to a quarter, or by 0.04 × 10²¹ V/m² where it is small.", "The remaining notes are on the crystal's structure and ground state.", "Only some starts reach its moments, and DFT often gives such a metal moments that the real one lacks, so this one's may not be real."]}, "run_times": {"this_property": ["Our DFT code, r²SCAN single point with electric field gradients (9 atoms, 1,120 k-points, spin-polarised): 13 min on 16 vCPUs (Intel Xeon).", "Our DFT code, r²SCAN single point with electric field gradients on a coarser k-mesh as a check (9 atoms, 540 k-points, spin-polarised): 5.2 min on 16 vCPUs (Intel Xeon).", "Together these used 4.9 vCPU-hours."]}}